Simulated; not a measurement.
{"formula": "YTi0.75V0.25O3", "space_group": "Pnma", "property": "random alloy", "of": {"alloy": "YTi1-xVxO3", "x": 0.25}, "method": {"name": "r²SCAN+U (U = 1.4 eV on Ti and 1 eV on V) on a special quasirandom cell of 80 atoms, at 0 K and without the entropy of mixing; the gap is HSE06's without spin–orbit coupling, from that cell's highest filled level to its lowest empty one", "program": "The DFT code, and icet 4.0 for the arrangement", "known_error": "In our tests on seven magnetic oxides of Ti or V, HSE06's gap was 0.9 to 2.2 eV wider than the measured one."}, "notes": ["The gap is that of one small arrangement, whose outermost levels may lie on a few atoms, so it can differ in a larger cell.", "In our tests two codes' mixing energies differed by up to 1.3 meV per atom, which here would be 0.03 eV in the interaction parameter.", "HSE06 can hold up the moments of an open d shell, and open a false gap in a compound that is really a metal, or make a real gap far too wide.", "r²SCAN+U can choose the wrong magnetic order for an end member, or give one to a crystal that really has none.", "The cell holds only 4 V atoms, so it is a rough stand-in for a random alloy.", "The distances are means over each shared site's 6 nearest atoms.", "The formation energy is relative to hcp Y (ferromagnetic in r²SCAN, unlike the real metal; the moments lower that metal by about 40 meV per Y atom), Ti's fitted energy, V's fitted energy and O₂'s fitted energy."], "caution": "Some of these results are doubtful; see the notes after them.", "structure": {"cell": {"a": 5.673, "b": 7.667, "c": 5.318}, "sites": [["Y", "4c", 0.0714, 0.25, 0.4802], [{"Ti": 0.75, "V": 0.25}, "4a", 0, 0, 0], ["O", "4c", 0.4545, 0.25, 0.6205], ["O", "8d", 0.1929, 0.5592, 0.69]], "relaxed_in": "r²SCAN+U", "starting_structure": "one between the relaxed YTiO3 and YVO3, both begun in the structure of YTiO3, which is a measured one from the Crystallography Open Database"}, "values": {"band_gap_eV": 0.96, "mixing_energy_meV_per_atom": -1.2, "interaction_parameter_eV_per_shared_site": -0.031, "formation_energy_eV_per_atom": -3.519, "net_spin_moment_μB_per_atom": 0.25, "mean_sizes_of_spin_moments_in_atomic_spheres_μB": {"Ti": 0.5, "V": 2.05}, "density_g_per_cm3": 5.33, "volume_Å3_per_atom": 11.56, "volume_above_vegards_law_percent": 0.2, "mean_nearest_neighbour_distances_Å": {"Ti–O": 2.03, "V–O": 2.1}}, "ground_state": {"method": "r²SCAN+U", "program": "dft", "energy_above_hull_meV_per_atom": 16}, "notes_on_the_results": {"notes": ["Among measured and predicted phases the hull is of Y2Ti2O7 (Fd-3m), Y2TiO5 (Pnma) and V, and lies 17 meV per atom below the end members in this structure, from which the mixing energy is taken.", "The cell's spins were started in the ferromagnetic order that was found for YTiO3, but any on V as they lie in YVO3, with its ions' orbitals filled as in the end members. No other start was tried, so a lower state may exist, and a real alloy's spins may be disordered. The mixing energy is taken from each end member's own lowest state, which for YVO3 is ferromagnetic.", "A U can give moments to a compound with one d electron that really has none, as it does the metal SrVO₃, and VO₂, whose ions really pair. An end member here has similarly small moments, so the alloy's values may share that doubt.", "The structure is the supercell's average, in YTiO3's symmetry, and the atoms lie up to 0.13 Å from its sites. A learned potential took the relaxation's first steps, and DFT finished it.", "The lowest calculated mixture of competing phases rests on the fitted energy of V, with which that metal's compounds are usually off by 0.1 eV for each of its atoms, and seldom by over 0.3. Alloys and other metal-rich compounds of V are left out in r²SCAN+U, and one of them might lower the mixture."]}, "run_times": {"this_property": ["r²SCAN+U single point, 13 runs (spin-polarised): from 8 s (20 atoms, 36 k-points) to 36 s (20 atoms, 180 k-points) on 16 vCPUs, summing to 4.3 min.", "r²SCAN+U single point, 18 runs: from 7 s (20 atoms, 24 k-points, spin-polarised, light settings) to 7.1 min (40 atoms, 100 k-points, spin-polarised) on 4 vCPUs, summing to 15 min.", "r²SCAN+U search for the lowest filling of the orbitals, 4 runs (20 atoms, 18 k-points, spin-polarised, light settings): 13 s to 11 min each on 4 vCPUs, summing to 13 min.", "r²SCAN+U relaxation (20 atoms, 90 k-points, spin-polarised, 8 steps): 5 s on one H100 GPU.", "r²SCAN+U single point with band energies, 2 runs (20 atoms, 200 k-points, spin-polarised): 33 s (bands at 15 k-points) and 73 s (bands at 72 k-points) on 4 vCPUs.", "r²SCAN+U single point with band energies (20 atoms, 200 k-points, bands at 10 k-points, spin-polarised): 16 s on 16 vCPUs (Intel Xeon).", "The learned potential PET-OMat, first guess at the structure, which DFT may not use (20 atoms): 10 s on 4 vCPUs (AMD EPYC).", "r²SCAN+U single point, 10 runs (20 atoms): from 12 s (90 k-points, light settings) to 48 s (36 k-points, spin-polarised) on 4 vCPUs (AMD EPYC), summing to 5.9 min.", "r²SCAN+U single point, 24 runs (spin-polarised): from 15 s (20 atoms, 90 k-points, light settings) to 13 min (80 atoms, 48 k-points) on 16 vCPUs (AMD EPYC), summing to 32 min.", "r²SCAN+U relaxation, 4 runs (spin-polarised): from 29 s (20 atoms, 90 k-points, 4 steps) to 11 min (80 atoms, 3×3×3 k-mesh, 7 steps) on 16 vCPUs (AMD EPYC), summing to 13 min.", "r²SCAN+U single point with band energies, 4 runs (spin-polarised): from 15 s (20 atoms, 200 k-points, bands at 24 k-points) to 21 min (80 atoms, 48 k-points, bands at 120 k-points) on 16 vCPUs (AMD EPYC), summing to 42 min.", "The learned potential PET-OMat, relaxations of the shaken end members, with the choice of their supercell (80 atoms): 42 s on 4 vCPUs (AMD EPYC).", "icet and the learned potential PET-OMat, search for a special quasirandom structure, and its relaxation to start DFT from (80 atoms): 63 s on 4 vCPUs (AMD EPYC).", "r²SCAN+U relaxation, unconverged (80 atoms, 3×3×3 k-mesh, spin-polarised, 6 steps): 21 min on 16 vCPUs (AMD EPYC).", "HSE06 single point with band energies, 2 runs (80 atoms, 8 k-points, bands at 3 k-points, spin-polarised): 5.2 to 5.6 min each on 32 vCPUs (AMD EPYC).", "PBEsol+U single point, 2 runs (80 atoms, 4 k-points, spin-polarised): 25 to 28 s each on 16 vCPUs (AMD EPYC).", "PBEsol+U search for the lowest filling of the orbitals (80 atoms, 4 k-points, spin-polarised, light settings): 6.8 min on 16 vCPUs (AMD EPYC).", "Together these used 40 vCPU-hours and 5 s of an H100.", "Its runs, timed or not, include those on its pure end members."]}}